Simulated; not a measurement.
{"formula": "V5O9", "space_group": "P-1", "property": "relaxed structure and ground state", "method": {"name": "optB88-vdW", "program": "VASP 6.6.1", "in_general": "The crystal is relaxed with density functional theory in VASP, a plane-wave PAW code, using optB88-vdW, a nonlocal van der Waals functional, with spin. DFT starts from a learned potential's guess (PET-MAD or PET-OMat) where that lies near the starting structure, and from the starting structure too where the guess goes far. A few collinear magnetic orders are tried wherever a moment survives, and the relaxation keeps the starting symmetry unless such an order lowers it. All this is at 0 K, for perfectly ordered crystals, without zero-point energy, spin–orbit coupling or a Hubbard U. VASP gives the energies, forces and stresses, and our own optimiser moves the atoms and the cell, with the stress corrected for the finite cutoff.", "caveats": ["This functional's exchange is a GGA's, which makes a magnetic insulator's gap far too narrow, or closes it. In our test rev-vdW-DF2 gave NiCl₂ 1.0 eV, where HSE06 gave 4.2.", "The ground state's runs didn't search the filling of the open d or f shell, so a state of lower energy, perhaps with a gap, may have been missed."]}, "notes": ["This functional's exchange is a GGA's, which makes a magnetic insulator's gap far too narrow, or closes it. In our test rev-vdW-DF2 gave NiCl₂ 1.0 eV, where HSE06 gave 4.2."], "structure": {"cell": {"a": 5.486, "b": 7.027, "c": 8.382, "alpha": 69.28, "beta": 75.2, "gamma": 70.9}, "sites": [["V", "1a", 0, 0, 0], ["V", "1c", 0, 0.5, 0], ["V", "2i", 0.2822, 0.1725, 0.5799], ["V", "2i", 0.2796, 0.6751, 0.576], ["V", "2i", 0.342, 0.6652, 0.2045], ["V", "2i", 0.3455, 0.1605, 0.2056], ["O", "2i", 0.0268, 0.6872, 0.7598], ["O", "2i", 0.0631, 0.7037, 0.4193], ["O", "2i", 0.0876, 0.6934, 0.0788], ["O", "2i", 0.2597, 0.9653, 0.138], ["O", "2i", 0.2844, 0.9905, 0.8], ["O", "2i", 0.3093, 0.9706, 0.4594], ["O", "2i", 0.3747, 0.3494, 0.9781], ["O", "2i", 0.4094, 0.3507, 0.3222], ["O", "2i", 0.414, 0.3668, 0.6342]], "relaxed_in": "optB88-vdW", "starting_structure": "a measured one from the Crystallography Open Database", "before_relaxation": {"space_group": "P-1", "cell": {"a": 5.472, "b": 7.002, "c": 8.352, "alpha": 69.5, "beta": 75.09, "gamma": 71.01}, "sites": [["V", "1a", 0, 0, 0], ["V", "1c", 0, 0.5, 0], ["V", "2i", 0.2776, 0.1763, 0.5753], ["V", "2i", 0.2829, 0.6731, 0.5795], ["V", "2i", 0.3466, 0.6634, 0.203], ["V", "2i", 0.35, 0.1549, 0.208], ["O", "2i", 0.0272, 0.6879, 0.7593], ["O", "2i", 0.063, 0.7005, 0.4184], ["O", "2i", 0.085, 0.6939, 0.0793], ["O", "2i", 0.2566, 0.9657, 0.1373], ["O", "2i", 0.2822, 0.9892, 0.8004], ["O", "2i", 0.3109, 0.9667, 0.4596], ["O", "2i", 0.3743, 0.3509, 0.977], ["O", "2i", 0.4056, 0.3499, 0.3226], ["O", "2i", 0.4173, 0.3655, 0.6333]]}}, "values": {"volume_Å3_per_atom": 10.07, "density_g_per_cm3": 4.7, "formation_energy_eV_per_atom": -2.625, "band_gap_eV": 0.0, "magnetic_order": "ferromagnetic", "net_spin_moment_μB_per_formula_unit": 7.0, "largest_atomic_spin_moment_μB": 1.22}, "measured": ["Measured at an unlisted temperature: a = 5.472 Å, b = 7.002 Å, c = 8.352 Å, α = 69.50°, β = 75.09° and γ = 71.01° (Journal of Solid State Chemistry, 1991; COD 1008536). The relaxed volume is 0.8% larger. In the measured cell, the relaxed fractional coordinates put every atom within 0.05 Å of its measured place."], "notes_on_the_results": {"notes": ["Relaxed V₅O₉: space group P-1, 28 atoms in the primitive cell, 10.07 Å³ per atom, 4.70 g/cm³", "Neighbours: V1, V2, V3, V4, V5 and V6 have 6 O at 1.80 to 2.15 Å [VO₆ octahedron, uneven bonds, angles 77 to 106°]. O1, O2, O3, O4, O5 and O7 have 3 V at 1.80 to 2.08 Å. O6 and O9 have 4 V at 1.96 to 2.13 Å. O8 has 4 V (2 at 2.03, 1 at 2.07 and 1 at 2.15 Å). The shortest V–V distance is 2.78 Å.", "Formation energy: −2.625 eV per atom, from bcc V (space group Im-3m) and O₂ molecules.", "Magnetism: ferromagnetic, with a net moment of 7.00 μB per formula unit (μ₀M = 0.579 T). The moments within atomic spheres, whose radii are about 0.4 of each atom's shortest bond and so grow with it, are V1 1.19, V2 1.22, V3 0.96, V4 1.05, V5 1.09, V6 1.16, O1 −0.08, O2 −0.06, O3 −0.05, O4 −0.08, O5 −0.06, O7 −0.06 μB.", "This is the lowest state found from 27 collinear starts. On the structure relaxed from parallel spins, rougher runs with fewer k-points give the states these energies in meV per V, by the share of pairs that are opposed: parallel, 0; all of V3–V4 at 2.78 Å, none of V3–V6 at 2.94 Å, none of V4–V5 at 3.00 Å, none of V2–V4 at 3.44 Å, none of V4–V6 at 3.48 Å and none of V2–V5 at 3.58 Å, +27; none of V3–V4 at 2.78 Å, all of V3–V6 at 2.94 Å, none of V4–V5 at 3.00 Å, none of V2–V4 at 3.44 Å, none of V4–V6 at 3.48 Å and none of V2–V5 at 3.58 Å, +39. With each relaxed and with the full k-points, the best other state lies 22 meV per V higher. The list leaves out further states, from +41 up.", "Band gap (optB88-vdW): none, so it is a metal. The density of states at the Fermi level, averaged over about 0.1 eV, is 0.49 per eV per atom. Its spin polarisation is 100%, in favour of the majority spin. It is a half-metal: the minority spin has a gap of 2.69 eV, with the Fermi level 2.46 eV above the gap's lower edge."]}, "run_times": {"this_calculation": ["The learned potential PET-OMat, first guess at the structure, which DFT may not use (28 atoms): 11 s on 4 vCPUs (AMD EPYC).", "VASP, optB88-vdW single point, 33 runs: from 3.0 min (28 atoms, 60 k-points, light settings) to 5.0 h (56 atoms, 30 k-points, spin-polarised, light settings) on 32 vCPUs, summing to 20 h.", "The learned potential PET-OMat, finite-difference Hessian to precondition DFT's relaxation, 3 runs: from 17 s (28 atoms) to 23 s (56 atoms) on 4 vCPUs (AMD EPYC), summing to 61 s.", "VASP, optB88-vdW relaxation, 3 runs (spin-polarised): from 67 min (28 atoms, 90 k-points, 7 steps) to 5.7 h (56 atoms, 40 k-points, 9 steps) on 32 vCPUs (AMD EPYC), summing to 12 h.", "VASP, optB88-vdW single point with band energies (28 atoms, 168 k-points, bands at 304 k-points, spin-polarised): 1.8 h on 32 vCPUs (AMD EPYC).", "Together these used 1099 vCPU-hours."]}}